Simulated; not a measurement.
{"formula": "Sc2V3O8", "space_group": "P-1", "property": "quasiparticle band gap", "method": {"name": "G₀W₀ from r²SCAN, without phonons or spin–orbit coupling, but for the values that name the coupling", "program": "VASP 6.6.1", "known_error": "In our tests on 16 magnetic insulators of 3d metals, G₀W₀ from r²SCAN missed the measured gap, mostly an optical one, by 0.35 eV on average and by 1.1 at worst, and was usually too narrow."}, "notes": ["The d orbitals of V are filled as in the ground state, but neither r²SCAN nor G₀W₀ has a U.", "Whether the gap is direct is judged in the zone of the magnetic cell, which is twice as large as the crystal's primitive cell and folds its bands.", "VASP gives the quasiparticle levels, in the ground state's magnetic order, and our own scripts extrapolate them in k-points and basis and interpolate them between k-points.", "The remaining notes are on the crystal's structure and ground state.", "r²SCAN+U can choose the wrong magnetic order, or give one to a crystal that really has none.", "With a U, an order of the d orbitals can distort a crystal far more than it really does."], "caution": "Some of these results are doubtful; see the notes after them.", "structure": {"cell": {"a": 4.982, "b": 5.752, "c": 6.01, "alpha": 118.34, "beta": 107.87, "gamma": 90.22}, "sites": [["Sc", "2i", 0.1648, 0.7304, 0.4632], ["V", "1a", 0, 0, 0], ["V", "2i", 0.4979, 0.7362, 0.0091], ["O", "2i", 0.0917, 0.1136, 0.7626], ["O", "2i", 0.0919, 0.6477, 0.7621], ["O", "2i", 0.4139, 0.6191, 0.2195], ["O", "2i", 0.4313, 0.1157, 0.2154]], "relaxed_in": "r²SCAN+U (U = 1 eV on V)", "starting_structure": "a calculated one from the Alexandria database"}, "values": {"band_gap_eV": 1.44, "gap_type": "direct, or nearly so", "least_direct_gap_eV": 1.44, "numerical_error_eV": 0.17, "band_gap_with_spin_orbit_eV": 1.43, "band_gap_in_r²SCAN_eV": 0.72, "quasiparticle_weight_at_valence_top": 0.63, "quasiparticle_weight_at_conduction_bottom": 0.65}, "ground_state": {"method": "r²SCAN+U", "program": "our DFT code", "energy_above_hull_meV_per_atom": 9, "band_gap_eV": 1.09, "magnetic_order": "antiferromagnetic"}, "notes_on_the_results": {"notes": ["Other k-points, in another valley or along a flat band, lie so near an edge in energy that whether the gap is direct is too close to tell.", "By their charge within the atoms' spheres, the states at the top are 72% V d and 15% O p, and those at the bottom 68% V d and 13% O p. In these runs r²SCAN's own gap is 0.72 eV. The electrons' permittivity ε∞, in the RPA on r²SCAN's orbitals, is 6.7 on the finest mesh. The quasiparticles' weights Z are 0.63 at the top and 0.65 at the bottom.", "Convergence: meshes of 4 and 8 k-points, with the screening and the empty bands cut off at 100 eV, put the two edge states 1.44 eV apart. Extrapolating the mesh changes that by −0.01 eV, and extrapolating the basis by 0.00 eV. These steps are numerical, and only their sum is G₀W₀'s gap. The basis's effect was found by G₀W₀ from r²SCAN+U on a coarse mesh, in the chemical cell with parallel spins, with cutoffs of up to 380 eV, and carried to these states by a fit on their orbitals. The gap's numerical error is about ±0.17 eV, mostly from the basis.", "With spin–orbit coupling and the spins along c, the gap is 1.43 eV. The shifts are those of like states in PBEsol+U, at the edges' k-points and others near them in energy. They are found in a fixed potential, so any reordering of the d orbitals is left out. Self-consistent r²SCAN+U was tried first, but didn't finish, or didn't reach this state or find its like levels.", "The remaining notes are on the crystal's structure and ground state.", "The crystal's relaxation began in space group C2/m with 13 atoms in the primitive cell, and didn't keep that symmetry.", "Against the structure on which the magnetic orders were first compared, the lowest one's relaxation shifts atoms by up to 0.06 Å."]}, "run_times": {"this_property": ["Our DFT code, r²SCAN+U single point with band energies (26 atoms, 144 k-points, bands at 1 k-point, spin-polarised): 25 s on 16 vCPUs (AMD EPYC)."]}}